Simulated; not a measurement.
{"formula": "CdNpBr6", "space_group": "C2/m", "property": "band gap", "method": {"name": "HSE06, without phonons or spin–orbit coupling", "program": "dft", "known_error": "We have no test on such magnets, and in our tests on four magnetic dioxides of actinides HSE06 missed the measured gap by 0.3 eV on average."}, "notes": ["Whether the gap is direct is judged in the zone of the magnetic cell, which is twice as large as the crystal's primitive cell and folds its bands.", "Spin–orbit coupling, which is left out, splits a partly filled f shell, and may change this gap markedly.", "The remaining notes are on the crystal's structure and ground state.", "A partly filled 5f shell has several states in r²SCAN, and a calculation can end in one that is up to 0.1 eV per atom above the lowest, with another gap and another ranking of the magnetic orders.", "The ground state's moments on neptunium are the spins alone, without the orbital moments that spin–orbit coupling brings. The real moments on neptunium, and their order, may be quite different, or they may vanish.", "r²SCAN puts the filled 5f levels of neptunium too high and the empty ones too low, so the real gap may be much wider than r²SCAN's, as it was by 1.5 to 2 eV in our tests of three dioxides.", "r²SCAN+rVV10 can choose the wrong magnetic order, or give one to a crystal that really has none."], "values": {"band_gap_eV": 2.84, "gap_type": "indirect", "least_direct_gap_eV": 2.88, "band_gap_with_spin_orbit_eV": null}, "structure": {"cell": {"a": 6.828, "b": 11.71, "c": 6.827, "beta": 109.44}, "sites": [["Cd", "2a", 0, 0, 0], ["Np", "2d", 0, 0.5, 0.5], ["Br", "4i", 0.2548, 0, 0.7444], ["Br", "8j", 0.2466, 0.1656, 0.2461]], "relaxed_in": "r²SCAN+rVV10", "starting_structure": "a calculated one from the Alexandria database"}, "ground_state": {"method": "r²SCAN+rVV10", "program": "dft", "energy_above_hull_meV_per_atom": 20, "band_gap_eV": 1.53, "band_gap_with_spin_orbit_eV": 1.48, "magnetic_order": "antiferromagnetic"}, "notes_on_the_results": {"notes": ["HSE06 with spin–orbit coupling isn't set up here for magnets. The change that the coupling makes in r²SCAN+rVV10 would leave a gap of 2.79 eV, but what it does to this partly filled shell there needn't hold in HSE06."]}, "run_times": {"this_property": ["HSE06 single point with band energies, 2 runs (16 atoms, 18 k-points, bands at 6 k-points, spin-polarised): 6.6 to 7.9 min each on 32 vCPUs (Intel Xeon).", "PBEsol+U single point, 2 runs (16 atoms, 9 k-points, spin-polarised): 14 to 49 s each on 4 vCPUs (Intel Xeon).", "PBEsol+U single point (16 atoms, 9 k-points, spin-polarised): 53 s on 16 vCPUs (Intel Xeon).", "PBEsol+U search for the lowest filling of the orbitals (16 atoms, 9 k-points, spin-polarised, light settings): 3.5 min on 4 vCPUs (Intel Xeon).", "Together these used 8.3 vCPU-hours."]}}